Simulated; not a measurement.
{"formula": "NaInAs2O7", "space_group": "C2/c", "property": "electric field gradients and quadrupole couplings", "method": {"name": "r²SCAN", "program": "dft", "known_error": "In our tests on 74 crystals, 83 quadrupole couplings of various elements lay typically 10% from the measured ones, and within 25% four times in five, though small ones can be far off."}, "notes": ["The gradients are for atoms at rest. Vzz is the tensor's principal value of largest size. A coupling is the size of eQVzz/h, for the isotope's tabulated quadrupole moment Q (Stone, IAEA, INDC(NDS)-0833, 2021). A site's number counts its element's sites in the structure's order.", "Spin–orbit coupling is left out, which can move the gradients at and beside In. In our tests it moved some heavy elements' by next to nothing, and Bi's in Bi₂Se₃ by over half.", "The remaining notes are on the crystal's structure and ground state.", "The gap in r²SCAN is typically 20 to 30% too narrow, by our tests."], "structure": {"cell": {"a": 10.313, "b": 8.715, "c": 13.946, "beta": 110.05}, "sites": [["Na", "8f", 0.0984, 0.1402, 0.1214], ["In", "8f", 0.1378, 0.2649, 0.6397], ["As", "8f", 0.1232, 0.4575, 0.4235], ["As", "8f", 0.1687, 0.0767, 0.8657], ["O", "8f", 0.0242, 0.0921, 0.8947], ["O", "8f", 0.0231, 0.4631, 0.6498], ["O", "8f", 0.0921, 0.2963, 0.478], ["O", "8f", 0.1756, 0.0963, 0.3157], ["O", "8f", 0.1923, 0.4025, 0.0197], ["O", "8f", 0.195, 0.2269, 0.8008], ["O", "8f", 0.2434, 0.4342, 0.3698]], "relaxed_in": "r²SCAN", "starting_structure": "a measured one from the Crystallography Open Database"}, "values": {"sites": {"Na": {"Vzz_1e21_V_per_m2": 1.41, "asymmetry": 0.32, "isotope": "23Na", "quadrupole_coupling_size_MHz": 3.56, "highest_NQR_line_MHz": 1.81}, "In": {"Vzz_1e21_V_per_m2": 2.86, "asymmetry": 0.56, "isotope": "115In", "quadrupole_coupling_size_MHz": 53.4, "highest_NQR_line_MHz": 8.67}, "As1": {"Vzz_1e21_V_per_m2": 14.7, "asymmetry": 0.34, "Vzz_axis": "towards a neighbouring O", "isotope": "75As", "quadrupole_coupling_size_MHz": 110, "highest_NQR_line_MHz": 56.1}, "As2": {"Vzz_1e21_V_per_m2": 11.3, "asymmetry": 0.15, "Vzz_axis": "towards a neighbouring O", "isotope": "75As", "quadrupole_coupling_size_MHz": 85.0, "highest_NQR_line_MHz": 42.7}, "O1": {"Vzz_1e21_V_per_m2": 13.4, "asymmetry": 0.24, "isotope": "17O", "quadrupole_coupling_size_MHz": 8.28, "highest_NQR_line_MHz": 2.46}, "O2": {"Vzz_1e21_V_per_m2": 14.7, "asymmetry": 0.37, "isotope": "17O", "quadrupole_coupling_size_MHz": 9.12, "highest_NQR_line_MHz": 2.67}, "O3": {"Vzz_1e21_V_per_m2": 13.5, "asymmetry": 0.54, "isotope": "17O", "quadrupole_coupling_size_MHz": 8.37, "highest_NQR_line_MHz": 2.39}, "O4": {"Vzz_1e21_V_per_m2": 13.5, "asymmetry": 0.43, "isotope": "17O", "quadrupole_coupling_size_MHz": 8.38, "highest_NQR_line_MHz": 2.43}, "O5": {"Vzz_1e21_V_per_m2": 14.0, "asymmetry": 0.71, "isotope": "17O", "quadrupole_coupling_size_MHz": 8.66, "highest_NQR_line_MHz": 2.4}, "O6": {"Vzz_1e21_V_per_m2": 13.7, "asymmetry": 0.38, "isotope": "17O", "quadrupole_coupling_size_MHz": 8.5, "highest_NQR_line_MHz": 2.48}, "O7": {"Vzz_1e21_V_per_m2": 14.2, "asymmetry": 0.25, "isotope": "17O", "quadrupole_coupling_size_MHz": 8.78, "highest_NQR_line_MHz": 2.6}}}, "ground_state": {"method": "r²SCAN", "program": "dft", "energy_above_hull_meV_per_atom": 0, "magnetic_order": "none"}, "notes_on_the_results": {"notes": ["By Löwdin's projections, As1's p orbital along the axis of Vzz holds 0.65 electrons, and the two across it 0.66 each on average; As2's p orbital along the axis of Vzz holds 0.66 electrons, and the two across it 0.66 each on average. These counts move charge from anions to cations, so they compare only between sites with like neighbours, and to about 0.03 electron. In our tests an imbalance of under 0.2 electron followed the gradient poorly."]}, "run_times": {"this_property": ["r²SCAN single point with electric field gradients (44 atoms, 72 k-points): 21 s on 16 vCPUs (AMD EPYC).", "r²SCAN single point (44 atoms, 72 k-points): 40 s on 16 vCPUs (AMD EPYC).", "Together these used 16 vCPU-minutes."]}}